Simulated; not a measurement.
{"formula": "ScAuSn", "space_group": "F-43m", "property": "point defect", "of": {"defect": "In on Sn's site"}, "method": {"name": "HSE06 supercell at one k-point, with the atoms held where r²SCAN left them after a search in PBEsol, and corrected for its size", "program": "VASP 6.6.1, with our DFT code for the band gap and the permittivities, and pydefect 0.10.1 for the correction", "known_error": "Only two deep acceptors' levels were checked, which were 0.06 and 0.13 eV deeper than measured."}, "notes": ["Charges from +1 to −1 were calculated, in a supercell of 48 atoms whose images lie 11.2 Å apart. There, at one mean-value k-point, away from Γ, VASP relaxed eight defect structures with PBEsol, and then, with r²SCAN, the best at each charge that the defect held. A relaxation stops, often at its first step in the second functional, once it is predicted to gain under 4 meV more in the first or 8 meV in the second, and that gain is counted. One that runs out of steps may have up to 50 meV left. The size correction (after Kumagai and Oba) uses a static permittivity of 19.9.", "Only the nearest neighbours are listed, so longer bonds may be left out.", "A shallow level's depth isn't the hybrid's own, since the model takes its mass and permittivity from the study in r²SCAN.", "The remaining notes are on the crystal's structure and ground state.", "In an intermetallic compound, boride, carbide or silicide of a transition metal, the gap in r²SCAN can be too wide as well as too narrow.", "With spin–orbit coupling a gap in r²SCAN is usually too narrow, so it needn't be nearer the real one than the gap without."], "caution": "Some of these results are doubtful; see the notes after them.", "values": {"host_band_gap_eV": 0.31, "stable_charges": [0, -1], "transition_levels": [{"charges": "0/-1", "above_valence_band_eV": 0.03, "below_conduction_band_eV": 0.28, "kind": "shallow acceptor"}]}, "structure": {"cell": {"a": 6.464}, "sites": [["Sc", "4a", 0, 0, 0], ["Au", "4c", 0.25, 0.25, 0.25], ["Sn", "4b", 0.5, 0.5, 0.5]], "relaxed_in": "r²SCAN", "starting_structure": "a measured one from the Crystallography Open Database"}, "ground_state": {"method": "r²SCAN", "program": "our DFT code", "energy_above_hull_meV_per_atom": 0, "magnetic_order": "none"}, "notes_on_the_results": {"notes": ["VASP then ran HSE06 on two of the defect's structures and on the perfect cell, with the atoms held. Those are the states that were stable in r²SCAN or might become so, and the hybrid hasn't tested any other charge. The valence-band top is the perfect cell's highest level, moved by r²SCAN's step from its k-point to the true top, and the gap of 0.3 eV is HSE06's by our DFT code. These values leave out spin–orbit coupling, which narrows the ground state's gap by 0.14 eV.", "As the Fermi level rises through the gap, the defect's charge goes from 0 to −1. (0/−1) is shallow: no deeper state of its hole was found, and a hydrogen-like model with a calculated band mass of 0.82 free-electron masses binds it by roughly 0.028 eV. No positive state was found to be stable in the gap.", "Counting from the valence-band top, the study from r²SCAN's energies, in the same gap, has (0/−1) shallow, about 0.028 eV from the valence-band top by a hydrogen-like model.", "At a charge of −1, it has 4 Au at 2.81 Å and 6 Sc at 3.21 Å, where Sn had 4 Au at 2.80 Å and 6 Sc at 3.23 Å.", "In HSE06 some of the charge is in a band at a charge of 0, so that state is left out.", "These further numbers aren't settled. A state at a charge of 0 isn't counted, since some of the charge is in a band. If it is counted, then by HSE06's own states, at 0 and −1, (0/−1) lies 0.09 eV inside the valence band. The energy of so spread a hole depends on the cell. At its one k-point, the perfect crystal's highest filled level lies 0.34 eV below the valence-band top, and the hole gains up to 0.12 eV by exchange with itself."]}, "run_times": {"this_property": ["Our DFT code, r²SCAN single point (3 atoms, 5×5×5 k-mesh): 7 s on 4 vCPUs (AMD EPYC).", "Our DFT code, HSE06 single point with band energies (3 atoms, 6×6×6 k-mesh, bands at 1 k-point): 11 s on 16 vCPUs (AMD EPYC).", "Our DFT code, r²SCAN single point with band energies (3 atoms, 7×7×7 k-mesh, bands at 4 k-points): 8 s on 4 vCPUs (AMD EPYC).", "Our DFT code, r²SCAN DFPT Γ-point phonons, permittivity and Born charges with their ground state (3 atoms, 7×7×7 k-mesh, further k-points of its own for the field's response): 19 s on 4 vCPUs (AMD EPYC).", "pydefect, finite-size charge corrections, 8 runs: 2 s each on 4 vCPUs (AMD EPYC), summing to 16 s.", "Its runs, timed or not, include those on the perfect crystal, and the semilocal search for the defect's structures."]}}